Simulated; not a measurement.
{"formula": "CdZnGe2P4", "space_group": "I-4", "property": "point defect", "of": {"defect": "Tm on Cd's site"}, "method": {"name": "HSE06 supercell at one k-point, with the atoms held where r²SCAN left them after a search in PBEsol, and corrected for its size, with the 4f electrons of Tm held in the core, as many as Tm³⁺ has", "program": "VASP 6.6.1, with our DFT code for the band gap and the permittivities, and pydefect 0.10.1 for the correction", "known_error": "This sort of defect wasn't checked systematically, but donors' levels deeper than 0.1 eV were 0.3 eV from measured ones on average, and anion vacancies' 0.5 eV; any level at which the 4f shell of Tm gains or loses an electron is missing, and so is any charge that needs one."}, "notes": ["Charges from +1 to −3 were calculated, in a supercell of 48 atoms whose images lie 10.4 Å apart. There, at one mean-value k-point, away from Γ, VASP relaxed 17 defect structures with PBEsol, and then, with r²SCAN, the best at each charge that the defect held. A relaxation stops, often at its first step in the second functional, once it is predicted to gain under 4 meV more in the first or 8 meV in the second, and that gain is counted. One that runs out of steps may have up to 50 meV left. The size correction (after Kumagai and Oba) uses a static permittivity of 12.8 to 12.9 by axis.", "The 4f electrons of Tm are held in the core, so any band edge, level or trapping that they would bring is left out.", "Only the nearest neighbours are listed, so longer bonds may be left out.", "The remaining notes are on the crystal's structure and ground state.", "The gap in r²SCAN is typically 20 to 30% too narrow, by our tests."], "structure": {"cell": {"a": 5.594, "c": 10.817}, "sites": [["Cd", "2a", 0, 0, 0], ["Zn", "2c", 0, 0.5, 0.25], ["Ge", "2b", 0, 0, 0.5], ["Ge", "2d", 0, 0.5, 0.75], ["P", "8g", 0.2311, 0.2379, 0.6302]], "relaxed_in": "r²SCAN", "starting_structure": "a calculated one from the Open Quantum Materials Database"}, "values": {"host_band_gap_eV": 1.84, "stable_charges": [1, 0], "transition_levels": [{"charges": "+1/0", "above_valence_band_eV": 1.8, "below_conduction_band_eV": 0.04}]}, "ground_state": {"method": "r²SCAN", "program": "our DFT code", "energy_above_hull_meV_per_atom": 12, "magnetic_order": "none"}, "notes_on_the_results": {"notes": ["VASP then ran HSE06 on four of the defect's structures and on the perfect cell, with the atoms held. Those are the states that were stable in r²SCAN or might become so, and the hybrid hasn't tested any other charge. The valence-band top is the perfect cell's highest level, moved by r²SCAN's step from its k-point to the true top, and the gap of 1.8 eV is HSE06's by our DFT code.", "As the Fermi level rises through the gap, the defect's charge goes from +1 to 0. (+1/0) lies 1.80 eV above the valence-band top and 0.04 eV below the conduction-band bottom. No negative state was found to be stable in the gap (though the crossing (0/−1) lies only 0.20 eV inside the conduction band).", "Counting from the valence-band top, the study from r²SCAN's energies, in the same gap, has (+1/0) at 1.69 eV.", "At a charge of +1, it has 4 P at 2.62 Å, where Cd had 4 P at 2.53 Å. At a charge of 0, with one unpaired electron and 48% of the atoms' spin on one Tm, it has 4 P at 2.61 Å, where Cd had 4 P at 2.53 Å."]}, "run_times": {"this_property": ["Our DFT code, r²SCAN single point (8 atoms, 4×4×4 k-mesh): 5 s on 4 vCPUs (Intel Xeon 6975P-C).", "Our DFT code, HSE06 single point with band energies (8 atoms, 5×5×5 k-mesh, bands at 2 k-points): 71 s on 16 vCPUs (AMD EPYC).", "Our DFT code, r²SCAN single point with band energies (8 atoms, 128 k-points, bands at 4 k-points): 6 s on 4 vCPUs (AMD EPYC).", "Our DFT code, r²SCAN DFPT Γ-point phonons, permittivity and Born charges with their ground state (8 atoms, 128 k-points, 9×9×9 k-mesh for the density and further k-points of its own for the field's response): 1.7 min on 16 vCPUs (AMD EPYC).", "pydefect, finite-size charge corrections, 22 runs: 2 to 4 s each on 4 vCPUs (AMD EPYC), summing to 65 s.", "Its runs, timed or not, include those on the perfect crystal, and the semilocal search for the defect's structures."]}}